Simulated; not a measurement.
{"formula": "BaSiO3", "space_group": "R-3m", "property": "point defect", "of": {"defect": "O vacancy", "site": ["O", "18h", 0.1413, 0.8587, 0.5583]}, "method": {"name": "r²SCAN supercell at one k-point, searched from several starting structures in PBEsol, corrected for its size, and set against HSE06's band edges", "program": "VASP 6.6.1, with our DFT code for the band edges and the permittivity, and pydefect 0.10.1 for the correction", "known_error": "Seven anion vacancies' levels were 0.6 eV from measured ones on average; formation energies were 0.5 eV off for Schottky and Frenkel pairs, nearly all in halides, and a like calculation of neutral oxygen vacancies was 0.8 eV off."}, "notes": ["The remaining notes are on the crystal's structure and ground state.", "A real form can lie above another if it is made at high pressure or temperature. DFT can also misrank two forms, as r²SCAN puts rutile above anatase, and hcp Co above bcc.", "The gap in r²SCAN is typically 20 to 30% too narrow, by our tests."], "caution": "Some of these results are doubtful; see the notes after them.", "values": {"host_band_gap_eV": 5.31, "stable_charges": [2, 1, 0], "further_charges_may_be_stable": true, "transition_levels": [{"charges": "+2/+1", "above_valence_band_eV": 3.66, "below_conduction_band_eV": 1.65}, {"charges": "+1/0", "above_valence_band_eV": 3.74, "below_conduction_band_eV": 1.57}], "formation_energy_with_fermi_level_at_valence_band_top_eV": {"+2": -5.71, "+1": -2.06, "0": 1.69}, "formation_energy_with_fermi_level_in_mid_gap_eV": -0.4, "growth_for_these_energies": {"favours_the_defect": "most", "chemical_potentials_from_elements_at_0_K_eV": {"O": -4.69}, "in_equilibrium_with": ["the phases into which the crystal would decompose, in its place", "elemental Si", "solid Ba₂SiO₄ from the Materials Project", "solid Ba₂Si₃O₈ from the Materials Project"]}, "opposite_growth": {"chemical_potentials_from_elements_at_0_K_eV": {"O": -1.1}, "in_equilibrium_with": ["the phases into which the crystal would decompose, in its place", "O₂ gas at 1000 K and 1 bar"], "adds_to_formation_energy_eV": 3.59}, "unpaired_electrons": {"+2": 0, "+1": 1, "0": 0}, "capture_of_a_carrier": {"charge_before": 1, "captures": "hole", "zero_phonon_line_eV": 3.66, "relaxation_energy_eV": 1.63, "mean_phonon_energy_meV": 70, "huang_rhys_factor": 23.3, "classical_barrier_to_nonradiative_capture_eV": 0.63, "emission_peak_if_radiative_eV": 2.03, "emission_width_at_300_K_eV": 0.85}}, "structure": {"cell": {"a": 5.552, "c": 19.967}, "sites": [["Ba", "3a", 0, 0, 0], ["Ba", "6c", 0, 0, 0.2135], ["Si", "3b", 0, 0, 0.5], ["Si", "6c", 0, 0, 0.3806], ["O", "9e", 0.5, 0, 0], ["O", "18h", 0.1413, 0.8587, 0.5583]], "relaxed_in": "r²SCAN", "starting_structure": "a calculated one from the Materials Project"}, "ground_state": {"method": "r²SCAN", "program": "our DFT code", "energy_above_hull_meV_per_atom": 256, "magnetic_order": "none"}, "notes_on_the_results": {"notes": ["Charges from +2 to 0 were calculated, in a supercell of 90 atoms whose images lie 10.8 Å apart. There, at one mean-value k-point, away from Γ, VASP relaxed seven defect structures with PBEsol, and then, with r²SCAN, the best at each charge that the defect held. A relaxation stops, often at its first step in the second functional, once it is predicted to gain under 4 meV more in the first or 8 meV in the second, and that gain is counted. One that runs out of steps may have up to 50 meV left. The size correction (after Kumagai and Oba) uses a static permittivity of 17 to 27 by axis. Of two sites it is on the one that is lowest at a charge of +2, by 0.99 eV in PBEsol. Its other charges were started only there, and on another site its levels may differ.", "Aligned by the mean electrostatic potential, HSE06's valence-band top lies 0.88 eV below r²SCAN's, and its conduction-band bottom 0.17 eV above r²SCAN's, whose gap is 4.26 eV with the supercell's settings. Unless it is said below, a deep level stays put while those edges move, so its depth changes by that edge's shift.", "At a charge of +2, its 2 nearest Si (at first 1.79 to 1.83 Å away) move about 0.2 Å outwards. At a charge of +1, with one unpaired electron and 53% of the atoms' spin on two O, one Si and one Ba, its 2 nearest Si (at first 1.79 to 1.83 Å away) move about 0.1 Å outwards. At a charge of 0, its 2 nearest Si (at first 1.79 to 1.83 Å away) move about 0.05 Å inwards.", "These energies put the crystal 236 meV per atom above its competing phases of other formulas, so it is taken as level with them, which narrows the chemical potentials' range or fixes them.", "At a charge of +1 the defect can capture a hole from the valence-band top, which frees 3.66 eV. The atoms then move, by 2.4 amu^½ Å in mass-weighted distance, and give 1.63 eV to phonons, so the emission peaks at 2.03 eV. Of that relaxation, 0.43 eV is the correction for the cell's size, mostly for the ions' polarisation beyond it. The motion and its forces are only those within the cell. By the forces that set off that motion, the phonons' mean energy is 70 meV, and so the Huang–Rhys factor is 23. That makes the band 0.79 eV wide at half its height in the cold, and 0.85 eV at 300 K. The two states' parabolas cross 0.63 eV up, which is the classical barrier to capture without light. Any error in HSE06's gap passes into these energies. Stiff modes rule the phonons' mean energy, so the Huang–Rhys factor is a lower bound. The hole is taken from its band's edge, though by this method it first traps itself in this crystal, by 0.56 eV, which would lower the zero-phonon line by as much. In our tests in GaN, this method's emission peaks were 0.15 to 0.9 eV too low.", "No run was made at a negative charge, since the search stops where PBEsol shows no level of the defect's own for more electrons, so such a state isn't ruled out.", "O₂ is taken as no richer than at 1000 K and 1 bar, and all else is at 0 K. With the Fermi level less than 2.86 eV above the valence-band top its energy is below zero, so it would form until it had pushed the Fermi level back. No growth is in equilibrium with so unstable a crystal. Its own atoms' chemical potentials are on average 0.24 eV higher than those that are used, and one element's may be many times that, which would shift the formation energies, but not the levels.", "The charge +1 is stable by only 0.04 eV, which is within this method's error, so it may not be stable at all. HSE06 often makes so wide a gap too narrow, by a few tenths of an eV or, in the widest, by over 2 eV, so levels may lie further from one edge or both than is given, and one just inside the true gap may be missed. The edges' error also passes into the formation energies of charged states, and of those with a shallow or localised carrier.", "The remaining notes are on the crystal's structure and ground state.", "The crystal lies 256 meV per atom above another structure of this formula, one from the Materials Project in space group C2/c."]}, "run_times": {"this_property": ["Our DFT code, r²SCAN single point (15 atoms, 4×4×4 k-mesh): 9 s on 4 vCPUs (AMD EPYC).", "Our DFT code, HSE06 single point with band energies (15 atoms, 36 k-points, bands at 1 k-point): 25 s on 16 vCPUs (AMD EPYC).", "Our DFT code, r²SCAN single point with band energies (15 atoms, 128 k-points, bands at 4 k-points): 8 s on 4 vCPUs (AMD EPYC).", "Our DFT code, r²SCAN DFPT Γ-point phonons, permittivity and Born charges with their ground state (15 atoms, 4×4×4 k-mesh, further k-points of its own for the field's response): 27 s on 16 vCPUs (AMD EPYC).", "pydefect, finite-size charge corrections, 9 runs: 2 to 4 s each on 4 vCPUs (AMD EPYC), summing to 25 s.", "Its runs, timed or not, include those on the perfect crystal, and any on an element, but not those behind its hull of competing phases."]}}